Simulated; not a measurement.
{"material": "Fm-3m CaF₂(111) on I4₁/amd Mo₂N(101)", "what": "A dielectric film's permittivity, and the inverse capacitance of its ideal interface, calculated in r²SCAN+rVV10", "check_against_measurements": "The interface capacitance from this method failed its check against measurements, so it is only an ideal, abrupt interface's and shouldn't be taken for a real device's. On six measured capacitors it did worse than guessing, being about 60 m²/F too low for two of amorphous Al₂O₃, for which sapphire stood in, and from 7 too low to 9 too high for the others. The permittivities were far better than guessing, but also missed the bars that were set beforehand: the static one through a few crystals with soft modes, and the electronic one narrowly.", "cell": {"method": "Both lattices are from r²SCAN+rVV10 in VASP, and the electrode is strained to fit the film. This is the pair's smallest fit, whose faces needn't be those that would grow. The learned potential PET-MAD, with D3's dispersion, relaxed 48 placings and chose the endings and how the two lie. r²SCAN+rVV10 in our DFT code then relaxed the stack to 0.01 eV/Å, within any symmetry that it nearly had, and with the electrode's last 3 Å held where that potential left it. The DFT runs have no spin. It wasn't searched for unstable modes, and nothing tests whether the two would react.", "film": {"bulk_lattice_lengths_A": [5.427, 5.427, 5.427], "atoms": 126, "thickness_between_outer_atoms_A": 21.0, "plane_at_the_interface_before_relaxing": "6 F"}, "electrode": {"bulk_lattice_lengths_A": [4.255, 4.255, 7.913], "atoms": 72, "thickness_between_outer_atoms_A": 10.4, "plane_at_the_interface_before_relaxing": "4 Mo and 4 N", "strain_in_the_plane": "+2.2% and −2.1%"}, "shortest_distance_across": "2.18 Å, from the electrode's Mo to the film's F"}, "definitions": "The permittivity is along the film's normal. For a film of thickness t, 1/C per area is t/(ε ε₀) plus this one interface's inverse capacitance, and a capacitor's other interface adds its own. t counts from where the film would begin if all its atoms had the density of its middle, and each Å by which that plane is moved into the film adds 11.29/ε m²/F. A negative value only means that the film acts thinner than t. The added oxide thickness is the same quantity in Å of SiO₂. The electrode's imperfect screening is included. A small part of that, the Fermi level's rise within its bands, was worked out from its levels outside the program. Here t counts from 0.88 Å above the electrode's highest atom. Our DFT code's own output counts t from the input's dielectric_boundary, midway between the two sides, and lacks that small part, so it prints another value.", "with_relaxed_ions": {"method": "r²SCAN+rVV10, on 4×3 k-points with 0.15 eV of Gaussian smearing. A charged sheet over the film draws in 3×10¹² electrons per cm², and the values come from a straight line through the potential's change in the film. The ions relax in its field, at 0 K, with the film free along its normal and in shear but clamped in its plane. Constant forces cancel those that the first relaxation left.", "program": "Our DFT code (PAW, 500 eV)", "known_error": "The permittivity was a median of 4% from measurements at room temperature, on 39 crystals, but four of the five measured above 30 came out 18 to 110% too high. The inverse capacitance failed its check, and in trials on about 40 stacks a thicker film, a tighter relaxation or an electrode's finer k-mesh moved it by up to 0.8 m²/F, but for one that then fell into another structure.", "warnings": ["Some of these results are doubtful; see the notes after them."], "errors_from_the_lines_bend_and_any_leak_alone": {"permittivity": 0.1, "inverse_capacitance_m2_per_F": 0.3}, "static_permittivity": 6.96, "inverse_interface_capacitance_m2_per_F": -1.3, "added_oxide_thickness_A": -0.5, "notes_on_the_results": {"warnings": ["The gate stack's results may be inaccurate because the permittivity varies by 1.5% near the middle of the film. Use a thicker film of one material."]}}, "with_frozen_ions": {"method": "r²SCAN+rVV10, on 4×3 k-points with 0.15 eV of Gaussian smearing. A charged sheet over the film draws in 3×10¹² electrons per cm², and the values come from a straight line through the potential's change in the film. The ions are frozen.", "program": "Our DFT code (PAW, 500 eV)", "known_error": "The permittivity was 5% too high on average, against 36 measured crystals. This inverse capacitance wasn't compared with measurements. A k-mesh twice as fine moved it by up to 0.3 m²/F on ten electrodes. VASP repeated it within 0.5 on five of the six stacks that had a value in both codes.", "errors_from_the_lines_bend_and_any_leak_alone": {"permittivity": 0.0009, "inverse_capacitance_m2_per_F": 0.02}, "electronic_permittivity": 2.21, "inverse_interface_capacitance_m2_per_F": 0.7, "added_oxide_thickness_A": 0.3}, "bulk_crystal": {"method": "The dielectric response of the film's bulk crystal in r²SCAN+rVV10, along the film's normal, at 0 K and in a fixed cell", "program": "our DFT code", "known_error": "Against measurements, the electronic value was 5% too high on average (41 crystals). The static one was a median of 5% off (43), but up to 60% too high where a mode is soft, and over three times too high in rutile.", "pressure_at_this_lattice_GPa": -0.5, "static_permittivity": 7.05, "electronic_permittivity": 2.2}, "structure": {"about": "As relaxed above. The first 126 atoms are the film's.", "cell_in_the_plane_A": [[-7.675, 0.0], [1.919, -9.97]], "symbols": "F Ca F F Ca F F Ca F F Ca F F Ca F F Ca F F Ca F F Ca F F Ca F F Ca F F Ca F F Ca F F Ca F F Ca F F Ca F F Ca F F Ca F F Ca F F Ca F F Ca F F Ca F F Ca F F Ca F F Ca F F Ca F F Ca F F Ca F F Ca F F Ca F F Ca F F Ca F F Ca F F Ca F F Ca F F Ca F F Ca F F Ca F F Ca F F Ca F F Ca F F Ca F F Ca F N Mo Mo Mo Mo N N Mo Mo Mo Mo N N Mo Mo Mo Mo N N Mo Mo Mo Mo N N Mo Mo Mo Mo N N Mo Mo Mo Mo N N Mo Mo Mo Mo N N Mo Mo Mo Mo N N Mo Mo Mo Mo N N Mo Mo Mo Mo N N Mo Mo Mo Mo N N Mo Mo Mo Mo N", "positions_A": "-3.86 -4.36 38.33; -3.86 -6.58 37.53; -1.94 -5.47 36.75; -3.86 -6.58 35.20; -1.94 -5.47 34.42; -3.86 -4.36 33.64; -1.94 -5.47 32.07; -3.86 -4.36 31.30; -3.86 -6.58 30.51; -3.86 -4.36 28.95; -3.86 -6.58 28.17; -1.94 -5.48 27.39; -3.87 -6.57 25.81; -1.95 -5.46 25.05; -3.86 -4.31 24.24; -1.98 -5.46 22.70; -3.87 -4.33 21.89; -3.91 -6.53 21.08; -3.81 -4.12 19.62; -3.93 -6.75 18.67; -1.94 -5.74 18.08; -5.78 -1.04 38.33; -5.78 -3.25 37.53; -3.86 -2.15 36.75; -5.78 -3.25 35.20; -3.86 -2.15 34.42; -5.78 -1.04 33.64; -3.86 -2.15 32.07; -5.78 -1.04 31.29; -5.78 -3.25 30.51; -5.78 -1.03 28.95; -5.77 -3.26 28.18; -3.86 -2.14 27.39; -5.77 -3.26 25.84; -3.86 -2.13 25.05; -5.80 -1.04 24.30; -3.86 -1.99 22.68; -5.88 -1.11 21.97; -5.82 -3.29 21.26; -4.95 -1.11 19.97; -5.76 -3.01 18.95; -5.43 -1.31 17.35; -0.02 -4.36 38.33; -0.02 -6.58 37.53; -5.78 -5.47 36.75; -0.02 -6.58 35.20; -5.78 -5.47 34.42; -0.02 -4.36 33.64; -5.78 -5.47 32.07; -0.02 -4.36 31.29; -0.02 -6.58 30.51; -0.02 -4.37 28.95; -0.02 -6.58 28.17; -5.78 -5.47 27.39; 0.00 -6.59 25.82; -5.77 -5.48 25.04; -0.03 -4.38 24.30; -5.78 -5.50 22.73; -0.03 -4.38 21.96; -0.05 -6.58 21.18; 0.01 -4.47 19.66; 0.10 -6.48 18.78; -5.62 -5.22 18.31; -1.94 -1.04 38.33; -1.94 -3.25 37.53; -0.02 -2.15 36.75; -1.94 -3.25 35.20; -0.02 -2.15 34.42; -1.94 -1.04 33.64; -0.02 -2.15 32.07; -1.94 -1.04 31.29; -1.94 -3.25 30.52; -1.94 -1.04 28.95; -1.95 -3.26 28.18; -0.02 -2.15 27.42; -1.95 -3.26 25.85; -0.03 -2.15 25.10; -1.93 -1.04 24.31; -0.04 -2.18 22.79; -1.87 -1.05 21.97; -1.91 -3.21 21.18; -2.55 -1.49 18.17; -1.83 -3.53 18.84; -0.08 -2.00 19.33; -1.94 -7.68 38.33; -3.86 0.07 37.53; -0.02 -8.79 36.75; -3.86 0.07 35.20; -0.02 -8.79 34.42; -1.94 -7.68 33.64; -0.02 -8.79 32.07; -1.94 -7.68 31.29; -3.86 0.07 30.52; -1.94 -7.68 28.95; -3.86 0.07 28.17; -0.03 -8.79 27.40; -3.86 0.08 25.82; -0.03 -8.79 25.04; -1.96 -7.65 24.27; -0.12 -8.83 22.72; -1.93 -7.61 21.87; -0.56 -9.82 20.19; -2.11 -7.81 19.60; -2.11 -9.73 18.39; -0.16 -8.53 17.57; -5.78 -7.68 38.33; -7.70 0.07 37.53; -3.86 -8.79 36.75; -7.70 0.07 35.20; -3.86 -8.79 34.42; -5.78 -7.68 33.64; -3.86 -8.79 32.07; -5.78 -7.68 31.29; -0.02 0.07 30.52; -5.77 -7.68 28.95; -0.02 0.08 28.17; -3.85 -8.78 27.38; -0.02 0.08 25.84; -3.84 -8.79 25.03; -5.75 -7.74 24.21; -3.69 -8.87 22.60; -5.79 -7.70 21.88; -7.66 0.06 21.19; -5.93 -7.67 19.60; 1.27 -9.93 18.84; -4.40 -9.09 18.35; -1.99 -5.95 6.00; -0.48 -4.49 6.20; -1.00 -7.39 6.99; -2.69 -4.98 7.82; -0.02 -5.12 8.64; -1.58 -6.53 8.78; -3.30 -4.13 9.68; -1.49 -3.06 9.83; -2.21 -5.66 10.64; 0.56 -5.96 11.60; -1.12 -3.58 12.45; -2.70 -4.97 12.56; -0.07 -5.11 13.44; -1.67 -6.48 13.65; -3.22 -4.19 14.56; -0.61 -4.27 15.25; -1.29 -7.00 16.05; 0.36 -5.78 16.28; -2.95 -0.96 6.00; 0.48 -9.47 6.20; -1.96 -2.40 6.99; -1.73 -9.96 7.82; -0.98 -0.14 8.64; -2.54 -1.55 8.78; -2.33 -9.14 9.68; -0.54 -8.05 9.83; -3.16 -0.70 10.68; -0.41 -0.94 11.60; -0.13 -8.60 12.45; -3.62 -0.03 12.61; -0.99 -0.15 13.50; -2.59 -1.53 13.71; -2.34 -9.16 14.48; 0.37 -9.26 15.28; -2.11 -2.17 16.11; -0.53 -0.74 16.35; -5.35 -8.44 6.00; -3.84 -6.98 6.20; -4.35 -9.88 6.99; -6.05 -7.47 7.82; -3.38 -7.61 8.64; -4.94 -9.03 8.78; 1.02 -6.64 9.68; -4.86 -5.55 9.83; -5.58 -8.18 10.66; -2.78 -8.49 11.61; -4.47 -6.08 12.44; -6.03 -7.49 12.57; -3.40 -7.64 13.41; -4.99 -9.00 13.67; 0.99 -6.63 14.42; -4.00 -6.84 15.26; -4.52 -9.60 16.13; -2.91 -8.24 16.37; -6.31 -3.46 6.00; -4.80 -1.99 6.20; -5.31 -4.90 6.99; -7.01 -2.49 7.82; -4.34 -2.63 8.64; -5.90 -4.04 8.78; 0.07 -1.66 9.69; -5.81 -0.57 9.85; -6.51 -3.19 10.68; -3.80 -3.46 11.59; -5.40 -1.15 12.49; -7.02 -2.47 12.59; -4.31 -2.69 13.52; -5.96 -4.00 13.61; 0.09 -1.65 14.54; -4.93 -1.85 15.30; -5.37 -4.93 16.13; -3.89 -3.36 16.32"}, "run_times": ["structure search with the learned potential PET-MAD and D3 (198 atoms): 582 s on 16 vCPUs (AMD EPYC).", "r²SCAN+rVV10 relaxation of the stack in our DFT code (198 atoms): 669 s on 32 vCPUs (AMD EPYC).", "r²SCAN+rVV10 gating of the stack with frozen ions in our DFT code (198 atoms): 974 s on 32 vCPUs (AMD EPYC).", "r²SCAN+rVV10 gating of the stack with relaxed ions in our DFT code (198 atoms): 4,107 s on 60 vCPUs (Intel Xeon).", "r²SCAN+rVV10 dielectric response of the bulk crystal in our DFT code (3 atoms): 15 s on 16 vCPUs (AMD EPYC)."]}